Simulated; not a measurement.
{"formula": "Fe3TeO8", "space_group": "P2", "property": "relaxed structure and formation energy", "method": {"name": "r²SCAN+U (U = 2.5 eV on Fe)", "program": "dft", "known_error": "On oxides and halides with a U in our tests, it missed measured formation enthalpies by 0.03 eV per atom and volumes by 1% on average. Its competing phases and elements may have used any of our builds. Put on one zero, their energies agreed within 0.13 meV per atom in nine of ten, but about one magnetic run in fifty ended in another state."}, "notes": ["A learned potential took the relaxation's first steps, and DFT finished it. No distortion of lower symmetry was looked for, except any that an order of spins or orbitals brings, so the crystal may be unstable against one.", "The values with spin–orbit coupling rest on a further run, with no atom moved and the spins started along c. All the others leave it out.", "The hull is built from a list of measured and predicted phases of these elements, in the same method. Most of those were relaxed by a learned potential and then loosely by DFT, which in a few left the potential's cell as it was.", "The energies of the metals with a U, and of O₂, F₂ and Cl₂, each have a shift that is fitted to measured formation enthalpies.", "A label such as Fe1 counts that element's sites, in the structure's order.", "The formation energy is relative to Fe's fitted energy, trigonal Te and O₂'s fitted energy.", "In our tests on oxides, the gap in r²SCAN with a U missed measured ones by 0.5 eV on average, and was about as often too wide as too narrow.", "r²SCAN+U can choose the wrong magnetic order, or give one to a crystal that really has none."], "caution": "Some of these results are doubtful; see the notes after them.", "values": {"formation_energy_eV_per_atom": -1.413, "energy_above_hull_meV_per_atom": 71, "band_gap_eV": 0.25, "gap_is_direct": false, "least_direct_gap_eV": 0.35, "density_g_per_cm3": 5.62, "volume_Å3_per_atom": 10.42, "magnetic_order": "ferrimagnetic", "kind_of_order_is_decided_in_this_method": true, "net_moment_μB_per_formula_unit": 4.0, "formation_energy_with_spin_orbit_eV_per_atom": -1.407, "band_gap_with_spin_orbit_eV": 0.25, "dimensions_of_bonding": 3, "is_polar": true, "nearest_neighbours_Å": {"Fe–O": 1.84, "Te–O": 1.91}, "neighbours": {"Fe1": "6 O (2 at 1.98, 2 at 2.00 and 2 at 2.02 Å) [FeO₆ octahedron, angles 78 to 102°]", "Fe2": "6 O (2 at 1.84, 2 at 1.97 and 2 at 2.07 Å) [FeO₆ octahedron, uneven bonds, angles 81 to 99°]", "Fe3": "6 O (2 at 1.96, 2 at 2.00 and 2 at 2.13 Å) [FeO₆ octahedron, angles 76 to 109°]", "Te": "6 O (2 at 1.91, 2 at 1.92 and 2 at 1.96 Å) [TeO₆ octahedron, angles 82 to 95°]", "O1": "3 Fe (1 at 1.84, 1 at 1.96 and 1 at 2.02 Å)", "O2, O3 and O4": "1 Te at 1.91 to 1.96 Å and 2 Fe at 1.97 to 2.13 Å"}, "shortest_distances_of_other_pairs_Å": {"Fe–Fe": 3.04}, "lowest_mixture_of_other_formulas": [{"formula": "Fe2TeO6", "space_group": "P4_2/mnm", "share_of_atoms": 0.75, "formation_energy_eV_per_atom": -1.507, "structure_is_from": "the Materials Project"}, {"formula": "Fe2O3", "space_group": "R-3c", "share_of_atoms": 0.208, "formation_energy_eV_per_atom": -1.703, "structure_is_from": "the Materials Project"}, {"formula": "O2", "share_of_atoms": 0.042}], "energy_above_that_mixture_meV_per_atom": 71}, "structure": {"cell": {"a": 4.554, "b": 5.546, "c": 4.953, "beta": 90.86}, "sites": [["Fe", "1a", 0, 0, 0], ["Fe", "1b", 0, 0.3188, 0.5], ["Fe", "1c", 0.5, 0.4798, 0], ["Te", "1d", 0.5, 0.8096, 0.5], ["O", "2e", 0.2098, 0.275, 0.8165], ["O", "2e", 0.247, 0.0443, 0.334], ["O", "2e", 0.2741, 0.7759, 0.8206], ["O", "2e", 0.269, 0.5507, 0.3315]], "relaxed_in": "r²SCAN+U (U = 2.5 eV on Fe)", "before_relaxation": {"source": "a calculated one from the Alexandria database", "space_group": "P2", "cell": {"a": 4.603, "b": 5.601, "c": 5.074, "beta": 90.28}, "sites": [["Fe", "1a", 0, 0, 0], ["Fe", "1b", 0, 0.3067, 0.5], ["Fe", "1c", 0.5, 0.4784, 0], ["Te", "1d", 0.5, 0.8021, 0.5], ["O", "2e", 0.2155, 0.2634, 0.8297], ["O", "2e", 0.2459, 0.0344, 0.3357], ["O", "2e", 0.2704, 0.7661, 0.8212], ["O", "2e", 0.2747, 0.543, 0.331]]}}, "notes_on_the_results": {"notes": ["Through their 6 O, Fe1 and Fe2 each share edges with 2 Fe, and corners with 4 Fe (Fe–O–Fe 123 to 131°) and 4 Te. Through its 6 O, Fe3 shares edges with 2 Te, and corners with 8 Fe (Fe–O–Fe 123 to 131°). Through its 6 O, Te shares edges with 2 Fe, and corners with 8 Fe.", "Another structure of this formula, one from the Materials Project in space group Cmc2_1, lies 79 meV per atom above the crystal.", "Occupations of the d shells' natural orbitals, out of 1 for each spin, with U = 2.5 eV on Fe: Fe1, majority 1.00 × 2, 0.99, 0.98, 0.97 and minority 0.26, 0.25, 0.11, 0.09, 0.08; Fe2, majority 1.00, 0.99 × 3, 0.76 and minority 0.34, 0.25, 0.18, 0.17, 0.11; Fe3, majority 0.99 × 5 and minority 0.25, 0.24, 0.12, 0.10, 0.09.", "The electrons with a U may settle in several states, and this is the lowest that a search found in this cell.", "The band gap is indirect, from the zone-boundary point k = (0, 0, 0.5) to Γ. Both edges of the gap belong to the majority spin. The least direct gap within one spin lies at Γ. Here k is in the reciprocal axes of the conventional cell.", "Spin–orbit coupling changes the gap by at most a third, and on average narrows the direct gaps by under a third of the least one, so the bands are taken not to be inverted by it."]}, "run_times": {"relaxation_and_ground_state": ["The learned potential PET-OMat, first guess at the structure, which DFT may not use (12 atoms): 10 s on 4 vCPUs (AMD EPYC).", "r²SCAN+U single point, 6 runs (12 atoms): from 13 s (48 k-points, spin-polarised, light settings) to 25 s (224 k-points, light settings) on 4 vCPUs (AMD EPYC), summing to 1.9 min.", "r²SCAN+U single point, 26 runs (spin-polarised): from 12 s (12 atoms, 224 k-points, light settings) to 39 s (12 atoms, 672 k-points) on 16 vCPUs, summing to 8.9 min.", "r²SCAN+U search for the lowest filling of the orbitals, 2 runs (12 atoms, 24 k-points, spin-polarised, light settings): 14 to 43 s each on 4 vCPUs (AMD EPYC).", "r²SCAN+U relaxation, 3 runs (spin-polarised): from 25 s (12 atoms, 144 k-points, 6 steps) to 60 s (12 atoms, 300 k-points, 10 steps) on 16 vCPUs (AMD EPYC), summing to 2.0 min.", "r²SCAN+U single point with band energies, 3 runs (12 atoms, 300 k-points, spin-polarised): from 13 s (bands at 20 k-points) to 34 s (bands at 294 k-points) on 16 vCPUs (AMD EPYC), summing to 61 s.", "r²SCAN+U single point with band energies (12 atoms, 96 k-points, bands at 18 k-points, spin-polarised): 29 s on 4 vCPUs (AMD EPYC).", "r²SCAN+U+SOC single point with band energies, 2 runs (12 atoms, 96 k-points): 22 s (bands at 18 k-points) and 22 s (with a search for the band edges over many further k-points) on 16 vCPUs (AMD EPYC).", "Together these used 3.6 vCPU-hours."]}}